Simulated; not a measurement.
{"material": "Ti₂Pd₃ on Ge(110)", "family": "metallic compounds on silicon and germanium", "design": {"semiconductor": "Ge", "face": "(110)", "contact": "Ti2Pd3"}, "name": "Ti₂Pd₃ on Ge(110)", "semiconductor": "Ge", "semiconductor_face": "(110)", "contact": "Ti2Pd3", "contact_structure": "relaxed from COD 1522188", "contact_space_group": "Cmcm", "spin": "none, so any magnetic order is left out", "terminating_element": null, "segregated_element": null, "method": "Periodic cells of alternating semiconductor and contact, each with two interfaces and its own orientation of the contact, which takes the strain. The learned potential PET-MAD chose each cell's endings and arrangement. Our DFT code then relaxed all but the semiconductor's middle in r²SCAN (PAW, 480 eV). A barrier joins r²SCAN's Fermi level to the bulk's HSE06 band edges through the electrostatic potential in that middle, with spin–orbit coupling in the valence edge. It and the interface energy are means of the cell's two interfaces. The interface energy is against the bulk semiconductor and the strained contact, whose strain energy is the learned potential's, at the chemical potentials given, which are in the middle of any range that is left free, and against the pure element for any added atoms. That with no reservoir has each cell at the potentials that favour it least, of those that the two crystals allow. A relaxation has settled once its forces are under 0.12 eV/Å and the next step promises under 0.03 eV, or once they are under 0.35 eV/Å and two steps have gained under 0.03 eV.", "check_against_measurements": {"summary": "This method failed its comparison with measurements on such contacts. Against published barriers of 12 compound contacts on Si and Ge, half of them sputtered nitrides and most with one reading, it was 0.30 eV off (root mean square). The difference between two contacts was 0.36 eV off, which is worse than the 0.26 eV of predicting none, and had the right sign in only 7 of 18 pairs that differ by 0.2 eV or more. Three of the nitrides, including the worst miss, had an amorphous layer at the interface, which the calculation lacks, but it fails without them too. SiGe and interface energies are unchecked. So these values are this method's, and aren't known to be a real contact's.", "properties": {}}, "known_limit": "In the comparison with measurements, six of the seven contacts on Ge whose electron barriers were calculated under 0.35 eV measure 0.49 to 0.60 eV. So a low calculated electron barrier on Ge, or a high one for holes, is probably not a real contact's.", "notes": ["with one cell, the barrier is that of the arrangement found, and another search could give a different one", "every interface is clean and at 0 K; the search lets the outer 3 to 4 Å of each crystal mix, which for a reactive metal can take up most or all of the contact, as that may be only 11 Å thick", "the search is short and can miss the lowest arrangement, and the barriers have no image lowering or band bending", "the k-mesh is shifted to leave out the zone's centre, so states at a band's very edge aren't sampled; a negative barrier means that the Fermi level lies in the band, and its size is rough", "VASP supplied the band edges' small steps from the k-mesh to the true extrema, and the spin–orbit shift"], "electron_barrier_eV": 0.54, "hole_barrier_eV": 0.11, "hse06_band_gap_eV": 0.65, "interface_energy_J_per_m2": 0.17, "interface_energy_with_no_reservoir_J_per_m2": 0.57, "values_are": "means over the cells", "cells_without_a_result": 0, "barrier_standard_error_eV": 0.14, "barrier_standard_error_is": "from the 0.14 eV by which such a contact's cells usually scatter", "chemical_potentials_against_the_elements_eV": {"Ge": 0.0, "Ti": -0.79, "Pd": -0.52}, "cells": [{"contact_face": "(100)", "contact_strains_percent": [6.7, -1.1], "area_angstrom2": 113.9, "formula": "Ge130Pd71Ti40", "electron_barrier_eV": 0.54, "hole_barrier_eV": 0.11, "interface_energy_J_per_m2": 0.17, "k_mesh": [4, 2, 1], "largest_force_eV_per_angstrom": 0.108, "relaxation_settled": true, "thickest_mixed_layer_angstrom": 0.0, "contact_atoms": 111, "contact_atoms_over_3.6_angstrom_from_the_semiconductors": 71, "structure_from_the_learned_potential": {"lattice_angstrom": [[4.013, 5.676, 0.0], [-12.04, 11.351, 0.0], [-4.876, 4.499, 41.229]], "species": ["Pd", "Pd", "Pd", "Pd", "Pd", "Pd", "Pd", "Pd", "Pd", "Pd", "Ti", "Ti", "Ti", "Ti", "Ti", "Ti", "Ti", "Ti", "Ti", "Ti", "Pd", "Pd", "Pd", "Pd", "Pd", "Pd", "Pd", "Pd", "Pd", "Pd", "Pd", "Ge", "Ge", "Ge", "Ge", "Ge", "Ge", "Ge", "Ge", "Ge", "Ge", "Ge", "Ge", "Ge", "Ge", "Ge", "Ge", "Ge", "Ge", "Ge", "Ge", "Ge", "Ge", "Ge", "Ge", "Ge", "Ge", "Ge", "Ge", "Ge", "Ge", "Ge", "Ge", "Ge", "Ge", "Ge", "Ge", "Ge", "Ge", "Ge", "Ge", "Ge", "Ge", "Ge", "Ge", "Ge", "Ge", "Ge", "Ge", "Ge", "Ge", "Ge", "Ge", "Ge", "Ge", "Ge", "Ge", "Ge", "Ge", "Ge", "Ge", "Ge", "Ge", "Ge", "Ge", "Ge", "Ge", "Ge", "Ge", "Ge", "Ge", "Ge", "Ge", "Ge", "Ge", "Ge", "Ge", "Ge", "Ge", "Ge", "Ge", "Ge", "Ge", "Ge", "Ge", "Ge", "Ge", "Ge", "Ge", "Ge", "Ge", "Ge", "Ge", "Ge", "Ge", "Ge", "Ge", "Ge", "Ge", "Ge", "Ge", "Ge", "Ge", "Ge", "Ge", "Ge", "Ge", "Ge", "Ge", "Ge", "Ge", "Ge", "Ge", "Ge", "Ge", "Ge", "Ge", "Ge", "Ge", "Ge", "Ge", "Ge", "Ge", "Ge", "Ge", "Ge", "Ge", "Ge", "Ge", "Ge", "Ge", "Pd", "Pd", "Pd", "Pd", "Pd", "Pd", "Pd", "Pd", "Pd", "Pd", "Ti", "Ti", "Ti", "Ti", "Ti", "Ti", "Ti", "Ti", "Ti", "Ti", "Pd", "Pd", "Pd", "Pd", "Pd", "Pd", "Pd", "Pd", "Pd", "Pd", "Pd", "Pd", "Pd", "Pd", "Pd", "Pd", "Pd", "Pd", "Pd", "Pd", "Ti", "Ti", "Ti", "Ti", "Ti", "Ti", "Ti", "Ti", "Ti", "Ti", "Pd", "Pd", "Pd", "Pd", "Pd", "Pd", "Pd", "Pd", "Pd", "Pd", "Ti", "Ti", "Ti", "Ti", "Ti", "Ti", "Ti", "Ti", "Ti", "Ti", "Pd", "Pd", "Pd", "Pd", "Pd", "Pd", "Pd", "Pd", "Pd", "Pd"], "cartesian_positions_angstrom": [[-5.779, 10.713, -16.457], [-8.171, 7.785, -16.447], [2.339, 5.489, -16.412], [-0.114, 7.42, -16.383], [0.743, 2.786, -16.411], [-8.95, 12.358, -16.407], [-6.589, 15.268, -16.403], [-4.903, 6.184, -16.32], [-2.594, 4.391, -16.323], [-3.289, 8.838, -16.268], [-5.768, 8.38, -15.254], [-8.23, 10.12, -15.284], [-1.745, 2.139, -15.237], [-0.04, 5.116, -15.247], [-6.427, 12.947, -15.238], [-3.534, 11.189, -15.205], [-11.193, 11.787, -15.151], [-9.08, 14.646, -15.048], [-0.823, 9.552, -14.932], [-2.765, 6.679, -14.802], [0.412, 3.128, -13.696], [0.102, 7.342, -13.653], [2.182, 5.43, -13.654], [-5.567, 6.332, -13.634], [-8.49, 12.202, -13.666], [-5.921, 10.843, -13.659], [-2.21, 4.175, -13.607], [-4.13, 13.307, -13.645], [-6.196, 15.312, -13.638], [-3.888, 8.807, -13.528], [-11.392, 12.01, -12.637], [-3.578, 11.004, -12.444], [-0.207, 5.189, -12.434], [-6.458, 13.146, -12.436], [-1.596, 1.997, -12.41], [-1.797, 8.288, -12.329], [-4.231, 4.676, -12.296], [-8.078, 10.061, -12.295], [-6.014, 8.425, -12.245], [-9.774, 13.818, -12.198], [-8.071, 15.49, -11.95], [-1.996, 7.191, -10.084], [-4.023, 5.78, -10.076], [-6.097, 12.627, -10.049], [-3.929, 11.474, -10.041], [-0.024, 5.739, -10.039], [2.025, 7.091, -10.021], [-10.028, 12.654, -9.999], [-5.984, 7.284, -10.002], [-8.069, 11.15, -10.014], [-8.067, 16.952, -9.92], [-4.006, 4.309, -8.076], [-6.046, 14.119, -8.06], [0.003, 4.263, -8.061], [-3.967, 9.983, -8.058], [1.989, 2.806, -8.042], [-1.987, 8.544, -8.039], [-2.011, 2.866, -8.043], [-5.978, 8.583, -7.97], [-8.055, 9.858, -7.975], [-8.032, 15.537, -7.958], [-6.02, 12.77, -6.02], [-2.007, 7.095, -6.02], [-6.02, 7.095, -6.02], [-10.033, 12.77, -6.02], [2.007, 7.095, -6.02], [-8.027, 11.351, -6.02], [-4.013, 5.676, -6.02], [-4.013, 11.351, -6.02], [0.0, 0.0, -6.02], [0.0, 5.676, -6.02], [-8.027, 9.932, -4.013], [-4.013, 4.257, -4.013], [-4.013, 9.932, -4.013], [-8.027, 15.608, -4.013], [0.0, 4.257, -4.013], [-6.02, 14.189, -4.013], [-2.007, 8.514, -4.013], [-6.02, 8.514, -4.013], [-10.033, 14.189, -4.013], [-2.007, 2.838, -4.013], [-6.02, 12.77, -2.007], [-2.007, 7.095, -2.007], [-6.02, 7.095, -2.007], [-10.033, 12.77, -2.007], [2.007, 7.095, -2.007], [-8.027, 11.351, -2.007], [-4.013, 5.676, -2.007], [-4.013, 11.351, -2.007], [-12.04, 11.351, -2.007], [0.0, 5.676, -2.007], [-8.027, 9.932, 0.0], [-4.013, 4.257, 0.0], [-4.013, 9.932, 0.0], [-8.027, 15.608, 0.0], [0.0, 4.257, 0.0], [-6.02, 14.189, 0.0], [-2.007, 8.514, 0.0], [-6.02, 8.514, 0.0], [-10.033, 14.189, 0.0], [-2.007, 2.838, 0.0], [-6.02, 12.77, 2.007], [-2.007, 7.095, 2.007], [-6.02, 7.095, 2.007], [-10.033, 12.77, 2.007], [2.007, 7.095, 2.007], [-8.027, 11.351, 2.007], [-4.013, 5.676, 2.007], [-4.013, 11.351, 2.007], [0.0, 0.0, 2.007], [0.0, 5.676, 2.007], [-8.027, 9.932, 4.013], [-4.013, 4.257, 4.013], [-4.013, 9.932, 4.013], [-8.027, 15.608, 4.013], [0.0, 4.257, 4.013], [-6.02, 14.189, 4.013], [-2.007, 8.514, 4.013], [-6.02, 8.514, 4.013], [-10.033, 14.189, 4.013], [-2.007, 2.838, 4.013], [-6.02, 12.77, 6.02], [-2.007, 7.095, 6.02], [-6.02, 7.095, 6.02], [-10.033, 12.77, 6.02], [2.007, 7.095, 6.02], [-8.027, 11.351, 6.02], [-4.013, 5.676, 6.02], [-4.013, 11.351, 6.02], [0.0, 0.0, 6.02], [0.0, 5.676, 6.02], [-8.064, 15.531, 7.959], [-5.986, 14.263, 7.96], [-0.017, 4.225, 8.025], [-6.01, 8.544, 8.024], [-4.012, 4.242, 8.045], [-7.987, 9.982, 8.051], [-2.014, 8.528, 8.044], [1.962, 2.788, 8.05], [-4.011, 9.97, 8.063], [-2.015, 2.797, 8.063], [-8.063, 16.841, 9.977], [-5.984, 12.95, 9.979], [-4.047, 5.722, 10.002], [-1.979, 7.05, 10.001], [-7.948, 11.475, 10.026], [-10.111, 12.638, 10.017], [-0.009, 5.594, 10.049], [2.021, 6.99, 10.041], [-4.031, 11.446, 10.046], [-6.02, 7.172, 10.047], [-8.034, 15.71, 12.217], [-6.004, 14.074, 12.224], [-1.743, 2.422, 12.244], [-4.281, 10.335, 12.25], [-0.165, 4.462, 12.265], [-5.869, 8.303, 12.263], [-4.269, 5.104, 12.371], [-1.756, 7.663, 12.372], [-10.453, 13.126, 12.411], [-7.596, 10.98, 12.422], [1.897, 3.966, 13.515], [-7.915, 8.794, 13.536], [-8.13, 13.282, 13.631], [-9.927, 10.826, 13.627], [-0.433, 0.775, 13.605], [-5.576, 11.986, 13.622], [-2.29, 9.818, 13.585], [0.281, 8.626, 13.578], [-4.068, 7.281, 13.631], [-1.966, 5.489, 13.628], [-6.853, 6.662, 14.816], [0.819, 6.104, 14.788], [-4.913, 9.507, 14.906], [-1.122, 3.249, 14.891], [-10.476, 12.941, 15.178], [-7.579, 11.17, 15.194], [-1.853, 7.747, 15.183], [-4.184, 5.021, 15.182], [-8.247, 15.757, 15.228], [-5.803, 14.022, 15.246], [1.338, 3.944, 16.248], [-7.373, 8.824, 16.279], [2.965, 6.616, 16.294], [-4.993, 11.811, 16.321], [-2.69, 10.036, 16.288], [0.663, 8.411, 16.278], [-4.242, 7.354, 16.342], [-1.803, 5.415, 16.334], [-8.228, 13.421, 16.427], [-9.828, 10.678, 16.423], [-6.601, 6.673, 17.793], [-7.406, 11.224, 17.879], [-8.241, 15.792, 17.872], [-0.968, 3.266, 17.78], [-1.8, 7.849, 17.809], [-4.236, 4.92, 17.809], [-5.066, 9.491, 17.817], [-5.808, 13.987, 17.898], [-10.667, 12.888, 17.835], [0.56, 6.096, 17.76], [-2.548, 10.038, 19.042], [-7.35, 8.881, 19.06], [-8.168, 13.445, 19.151], [-0.95, 0.969, 19.058], [-1.73, 5.496, 19.032], [-4.297, 7.263, 19.054], [-5.075, 11.78, 19.098], [-9.899, 10.664, 19.126], [1.318, 3.879, 19.002], [0.538, 8.397, 19.025], [-4.304, 4.855, 20.562], [-5.111, 9.389, 20.579], [-5.908, 13.917, 20.649], [-10.729, 12.8, 20.578], [0.525, 5.994, 20.525], [-6.551, 6.76, 20.568], [-7.35, 11.288, 20.648], [-8.141, 15.827, 20.622], [-0.921, 3.364, 20.534], [-1.722, 7.898, 20.567], [-4.264, 7.268, 22.078], [-5.084, 11.811, 22.136], [-9.886, 10.647, 22.137], [1.354, 3.832, 22.032], [0.542, 8.395, 22.063], [-2.524, 10.045, 22.084], [-7.355, 8.909, 22.131], [-8.137, 13.406, 22.19], [-0.928, 0.941, 22.073], [-1.736, 5.511, 22.059], [-4.202, 4.944, 23.313], [-5.012, 9.472, 23.342], [-5.864, 14.04, 23.409], [-10.621, 12.846, 23.327], [0.601, 6.05, 23.28], [-6.586, 6.718, 23.339], [-7.366, 11.203, 23.429], [-8.196, 15.748, 23.374], [-1.007, 3.296, 23.284], [-1.756, 7.829, 23.323]]}, "structure_relaxed_in_r2scan": {"lattice_angstrom": [[4.013, 5.676, 0.0], [-12.04, 11.351, 0.0], [-4.883, 4.495, 41.192]], "species": ["Pd", "Pd", "Pd", "Pd", "Pd", "Pd", "Pd", "Pd", "Pd", "Pd", "Ti", "Ti", "Ti", "Ti", "Ti", "Ti", "Ti", "Ti", "Ti", "Ti", "Pd", "Pd", "Pd", "Pd", "Pd", "Pd", "Pd", "Pd", "Pd", "Pd", "Pd", "Ge", "Ge", "Ge", "Ge", "Ge", "Ge", "Ge", "Ge", "Ge", "Ge", "Ge", "Ge", "Ge", "Ge", "Ge", "Ge", "Ge", "Ge", "Ge", "Ge", "Ge", "Ge", "Ge", "Ge", "Ge", "Ge", "Ge", "Ge", "Ge", "Ge", "Ge", "Ge", "Ge", "Ge", "Ge", "Ge", "Ge", "Ge", "Ge", "Ge", "Ge", "Ge", "Ge", "Ge", "Ge", "Ge", "Ge", "Ge", "Ge", "Ge", "Ge", "Ge", "Ge", "Ge", "Ge", "Ge", "Ge", "Ge", "Ge", "Ge", "Ge", "Ge", "Ge", "Ge", "Ge", "Ge", "Ge", "Ge", "Ge", "Ge", "Ge", "Ge", "Ge", "Ge", "Ge", "Ge", "Ge", "Ge", "Ge", "Ge", "Ge", "Ge", "Ge", "Ge", "Ge", "Ge", "Ge", "Ge", "Ge", "Ge", "Ge", "Ge", "Ge", "Ge", "Ge", "Ge", "Ge", "Ge", "Ge", "Ge", "Ge", "Ge", "Ge", "Ge", "Ge", "Ge", "Ge", "Ge", "Ge", "Ge", "Ge", "Ge", "Ge", "Ge", "Ge", "Ge", "Ge", "Ge", "Ge", "Ge", "Ge", "Ge", "Ge", "Ge", "Ge", "Ge", "Ge", "Ge", "Ge", "Ge", "Pd", "Pd", "Pd", "Pd", "Pd", "Pd", "Pd", "Pd", "Pd", "Pd", "Ti", "Ti", "Ti", "Ti", "Ti", "Ti", "Ti", "Ti", "Ti", "Ti", "Pd", "Pd", "Pd", "Pd", "Pd", "Pd", "Pd", "Pd", "Pd", "Pd", "Pd", "Pd", "Pd", "Pd", "Pd", "Pd", "Pd", "Pd", "Pd", "Pd", "Ti", "Ti", "Ti", "Ti", "Ti", "Ti", "Ti", "Ti", "Ti", "Ti", "Pd", "Pd", "Pd", "Pd", "Pd", "Pd", "Pd", "Pd", "Pd", "Pd", "Ti", "Ti", "Ti", "Ti", "Ti", "Ti", "Ti", "Ti", "Ti", "Ti", "Pd", "Pd", "Pd", "Pd", "Pd", "Pd", "Pd", "Pd", "Pd", "Pd"], "cartesian_positions_angstrom": [[-5.746, 10.73, -16.456], [-8.194, 7.761, -16.452], [2.299, 5.5, -16.422], [-0.048, 7.426, -16.399], [0.752, 2.803, -16.394], [-8.947, 12.338, -16.412], [-6.535, 15.26, -16.42], [-4.902, 6.203, -16.316], [-2.591, 4.393, -16.324], [-3.361, 8.871, -16.286], [-5.797, 8.387, -15.256], [-8.218, 10.109, -15.269], [-1.717, 2.164, -15.216], [-0.07, 5.138, -15.244], [-6.435, 12.952, -15.227], [-3.525, 11.191, -15.178], [-11.203, 11.762, -15.215], [-9.087, 14.647, -15.033], [-0.815, 9.576, -14.929], [-2.747, 6.724, -14.817], [0.439, 3.144, -13.661], [0.072, 7.345, -13.67], [2.167, 5.46, -13.666], [-5.544, 6.35, -13.621], [-8.492, 12.171, -13.671], [-5.919, 10.837, -13.663], [-2.234, 4.212, -13.6], [-4.11, 13.33, -13.652], [-6.207, 15.297, -13.638], [-3.882, 8.83, -13.534], [-11.356, 11.988, -12.782], [-3.6, 11.031, -12.449], [-0.17, 5.189, -12.443], [-6.451, 13.142, -12.458], [-1.597, 2.018, -12.429], [-1.82, 8.268, -12.308], [-4.284, 4.615, -12.278], [-8.09, 10.059, -12.299], [-6.002, 8.436, -12.241], [-9.734, 13.754, -12.152], [-8.162, 15.551, -11.987], [-2.01, 7.163, -10.07], [-4.027, 5.737, -10.064], [-6.119, 12.624, -10.047], [-3.93, 11.501, -10.035], [-0.006, 5.734, -10.039], [2.05, 7.087, -10.031], [-10.032, 12.66, -9.939], [-5.975, 7.285, -9.996], [-8.079, 11.144, -10.002], [-8.049, 16.937, -9.904], [-4.013, 4.289, -8.057], [-6.054, 14.116, -8.053], [-0.002, 4.266, -8.048], [-3.968, 9.992, -8.056], [1.988, 2.82, -8.014], [-2.002, 8.536, -8.034], [-2.009, 2.86, -8.039], [-5.972, 8.584, -7.963], [-8.061, 9.85, -7.965], [-8.031, 15.54, -7.945], [-6.02, 12.77, -6.02], [-2.007, 7.095, -6.02], [-6.02, 7.095, -6.02], [-10.033, 12.77, -6.02], [2.007, 7.095, -6.02], [-8.027, 11.351, -6.02], [-4.013, 5.676, -6.02], [-4.013, 11.351, -6.02], [0.0, 0.0, -6.02], [0.0, 5.676, -6.02], [-8.027, 9.932, -4.013], [-4.013, 4.257, -4.013], [-4.013, 9.932, -4.013], [-8.027, 15.608, -4.013], [0.0, 4.257, -4.013], [-6.02, 14.189, -4.013], [-2.007, 8.514, -4.013], [-6.02, 8.514, -4.013], [-10.033, 14.189, -4.013], [-2.007, 2.838, -4.013], [-6.02, 12.77, -2.007], [-2.007, 7.095, -2.007], [-6.02, 7.095, -2.007], [-10.033, 12.77, -2.007], [2.007, 7.095, -2.007], [-8.027, 11.351, -2.007], [-4.013, 5.676, -2.007], [-4.013, 11.351, -2.007], [-12.04, 11.351, -2.007], [0.0, 5.676, -2.007], [-8.027, 9.932, 0.0], [-4.013, 4.257, 0.0], [-4.013, 9.932, 0.0], [-8.027, 15.608, 0.0], [0.0, 4.257, 0.0], [-6.02, 14.189, 0.0], [-2.007, 8.514, 0.0], [-6.02, 8.514, 0.0], [-10.033, 14.189, 0.0], [-2.007, 2.838, 0.0], [-6.02, 12.77, 2.007], [-2.007, 7.095, 2.007], [-6.02, 7.095, 2.007], [-10.033, 12.77, 2.007], [2.007, 7.095, 2.007], [-8.027, 11.351, 2.007], [-4.013, 5.676, 2.007], [-4.013, 11.351, 2.007], [0.0, 0.0, 2.007], [0.0, 5.676, 2.007], [-8.027, 9.932, 4.013], [-4.013, 4.257, 4.013], [-4.013, 9.932, 4.013], [-8.027, 15.608, 4.013], [0.0, 4.257, 4.013], [-6.02, 14.189, 4.013], [-2.007, 8.514, 4.013], [-6.02, 8.514, 4.013], [-10.033, 14.189, 4.013], [-2.007, 2.838, 4.013], [-6.02, 12.77, 6.02], [-2.007, 7.095, 6.02], [-6.02, 7.095, 6.02], [-10.033, 12.77, 6.02], [2.007, 7.095, 6.02], [-8.027, 11.351, 6.02], [-4.013, 5.676, 6.02], [-4.013, 11.351, 6.02], [0.0, 0.0, 6.02], [0.0, 5.676, 6.02], [-8.068, 15.532, 7.958], [-5.979, 14.263, 7.96], [-0.002, 4.239, 8.026], [-6.021, 8.529, 8.026], [-4.011, 4.24, 8.024], [-7.984, 9.988, 8.05], [-2.011, 8.529, 8.025], [1.963, 2.782, 8.049], [-4.018, 9.952, 8.042], [-2.005, 2.815, 8.044], [-8.072, 16.842, 9.979], [-5.973, 12.951, 9.982], [-4.032, 5.698, 9.997], [-1.996, 7.072, 10.0], [-7.939, 11.489, 10.027], [-10.118, 12.626, 10.022], [0.001, 5.631, 10.044], [2.024, 7.038, 10.036], [-4.033, 11.401, 10.035], [-6.029, 7.136, 10.042], [-8.05, 15.7, 12.221], [-5.99, 14.083, 12.232], [-1.694, 2.492, 12.226], [-4.339, 10.268, 12.223], [-0.151, 4.491, 12.254], [-5.882, 8.279, 12.25], [-4.176, 5.018, 12.358], [-1.866, 7.755, 12.362], [-10.43, 13.107, 12.431], [-7.626, 11.002, 12.438], [1.88, 3.954, 13.528], [-7.899, 8.808, 13.55], [-8.123, 13.302, 13.642], [-9.938, 10.806, 13.637], [-0.463, 0.762, 13.602], [-5.556, 11.994, 13.617], [-2.29, 9.891, 13.571], [0.265, 8.557, 13.563], [-4.118, 7.205, 13.647], [-1.924, 5.561, 13.642], [-6.829, 6.705, 14.865], [0.797, 6.064, 14.828], [-4.904, 9.521, 14.898], [-1.13, 3.242, 14.88], [-10.49, 12.941, 15.159], [-7.57, 11.17, 15.178], [-1.861, 7.766, 15.17], [-4.184, 4.999, 15.168], [-8.22, 15.755, 15.235], [-5.828, 14.024, 15.251], [1.412, 3.913, 16.275], [-7.444, 8.855, 16.306], [2.971, 6.607, 16.297], [-5.001, 11.82, 16.322], [-2.686, 10.028, 16.286], [0.659, 8.414, 16.273], [-4.21, 7.338, 16.351], [-1.846, 5.429, 16.345], [-8.253, 13.403, 16.43], [-9.808, 10.698, 16.426], [-6.612, 6.688, 17.797], [-7.392, 11.22, 17.882], [-8.223, 15.782, 17.875], [-0.958, 3.279, 17.768], [-1.786, 7.845, 17.81], [-4.262, 4.919, 17.804], [-5.077, 9.48, 17.805], [-5.832, 13.998, 17.901], [-10.688, 12.89, 17.832], [0.561, 6.074, 17.761], [-2.547, 10.034, 19.03], [-7.343, 8.88, 19.06], [-8.166, 13.436, 19.136], [-0.941, 0.965, 19.037], [-1.724, 5.492, 19.018], [-4.314, 7.265, 19.032], [-5.088, 11.79, 19.08], [-9.908, 10.673, 19.112], [1.314, 3.882, 19.004], [0.523, 8.404, 19.008], [-4.301, 4.861, 20.538], [-5.102, 9.398, 20.557], [-5.907, 13.93, 20.637], [-10.728, 12.801, 20.564], [0.516, 6.005, 20.505], [-6.539, 6.763, 20.552], [-7.339, 11.289, 20.638], [-8.13, 15.831, 20.606], [-0.913, 3.36, 20.515], [-1.725, 7.904, 20.553], [-4.265, 7.286, 22.062], [-5.094, 11.823, 22.116], [-9.893, 10.654, 22.131], [1.344, 3.844, 22.024], [0.528, 8.4, 22.039], [-2.511, 10.044, 22.069], [-7.343, 8.906, 22.116], [-8.138, 13.406, 22.161], [-0.921, 0.931, 22.053], [-1.725, 5.503, 22.041], [-4.203, 4.945, 23.266], [-5.024, 9.482, 23.304], [-5.877, 14.031, 23.387], [-10.645, 12.855, 23.293], [0.582, 6.053, 23.245], [-6.559, 6.721, 23.302], [-7.364, 11.228, 23.396], [-8.178, 15.742, 23.344], [-0.989, 3.279, 23.249], [-1.743, 7.83, 23.299]]}}], "notes_on_the_results": {"notes": ["the search could add or remove atoms at the chemical potentials given, as if from a reservoir, and the interface energy includes what that gained; had the two crystals been their only source, with pure elements left over, the same cells would give 0.57 J/m², or less if those elements reacted in turn"]}, "run_times": ["structure search with the learned potential PET-MAD (241 atoms): 707 s on 16 vCPUs (Intel Xeon).", "r²SCAN relaxation in our DFT code (241 atoms): 358 s on 60 vCPUs (Intel Xeon).", "r²SCAN single point in our DFT code (241 atoms): 1,355 s on 60 vCPUs (Intel Xeon)."]}